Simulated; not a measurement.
{"formula": "MnAs", "space_group": "P6_3/mmc", "property": "relaxed structure and ground state", "method": {"name": "r²SCAN+D3", "program": "dft", "in_general": "The crystal is relaxed with density functional theory in a plane-wave PAW code, using r²SCAN+D3, with spin. That is r²SCAN, a meta-GGA functional, with the D3(BJ) correction for dispersion forces. DFT starts from a learned potential's guess (PET-MAD or PET-OMat) where that lies near the starting structure, and from the starting structure too where the guess goes far. A few collinear magnetic orders are tried wherever a moment survives, and the relaxation keeps the starting symmetry unless such an order lowers it. All this is at 0 K, for perfectly ordered crystals, without zero-point energy, spin–orbit coupling or a Hubbard U. D3 adds an attraction between pairs of atoms, whose strength goes by their elements and their numbers of neighbours. It is used with Becke–Johnson damping and without its three-body term. D4 has one, but its pair terms differ too, since they depend on charges and have other fitted numbers. In the binding between layers, chains or molecules, that difference outweighed the triples in about half of 38 crystals that we compared. For some elements the pairs' strength can change abruptly with the number of neighbours, which put steps of up to 75 meV per atom in the energies of their measured crystals as we scaled the cells. Such steps turned up with Cr, Mn, Fe, Co, Ni, Ge, Mo, Tc, Ru, Pd, In, Sn, W, Re, Tl and Pb, though seldom with some of them.", "caveats": ["In our tests, without D3, r²SCAN made most magnetic metals' net moments too large, a few by over half. A weak moment can be several times too large, and even a large one may not be real.", "It is sometimes given in P6₃mc, a subgroup of this structure's P6₃/mmc."]}, "notes": ["In our tests, without D3, r²SCAN made most magnetic metals' net moments too large, a few by over half. A weak moment can be several times too large, and even a large one may not be real.", "The dispersion term of r²SCAN+D3 can change abruptly with an atom's number of neighbours. As we scaled measured crystals' cells, this put steps of up to 75 meV per atom in the energies of some with Mn. We didn't check this crystal or its elements' references for such a step. One could make its cell and energy wrong."], "structure": {"cell": {"a": 3.724, "c": 5.656}, "sites": [["Mn", "2a", 0, 0, 0], ["As", "2c", "1/3", "2/3", 0.25]], "relaxed_in": "r²SCAN+D3", "starting_structure": "a measured one from the Crystallography Open Database", "before_relaxation": {"space_group": "P6_3/mmc", "cell": {"a": 3.71, "c": 5.691}, "sites": [["Mn", "2a", 0, 0, 0], ["As", "2c", "1/3", "2/3", 0.25]]}}, "values": {"volume_Å3_per_atom": 16.98, "density_g_per_cm3": 6.35, "formation_energy_eV_per_atom": -0.466, "band_gap_eV": 0.0, "magnetic_order": "ferromagnetic", "net_spin_moment_μB_per_formula_unit": 3.6, "largest_atomic_spin_moment_μB": 3.67}, "measured": ["Measured at an unlisted temperature: a = 3.710 Å and c = 5.691 Å (Wyckoff, Crystal Structures, volume 1, 1963; COD 9008898). That cell is probably in the old kX units, and so may be 0.2% too short. The relaxed volume is 0.1% larger."], "notes_on_the_results": {"notes": ["Relaxed MnAs: space group P6_3/mmc, 4 atoms in the primitive cell, 16.98 Å³ per atom, 6.35 g/cm³", "Neighbours: Mn has 6 As at 2.57 Å and 2 Mn at 2.83 Å [MnAs₆ octahedron]. As has 6 Mn at 2.57 Å.", "Formation energy: −0.466 eV per atom, from antiferromagnetic δ-Mn (space group Im-3m, not its usual form) and grey As (space group R-3m).", "Magnetism: ferromagnetic, with a net moment of 3.60 μB per formula unit (μ₀M = 1.236 T). The moments within atomic spheres, whose radii are about 0.4 of each atom's shortest bond and so grow with it, are Mn 3.67, As −0.16 μB.", "This is the lowest state found from nine collinear starts. On the structure relaxed from parallel spins, rougher runs with fewer k-points give the states these energies in meV per Mn, by the share of Mn–Mn pairs that are opposed: parallel, 0; half at 2.83 Å, none at 3.72 Å and none at 6.45 Å, +61; all at 2.83 Å, 2/3 at 3.72 Å and 2/3 at 6.45 Å, +80; all at 2.83 Å, 2/3 at 3.72 Å and 1/3 at 6.45 Å, +86. With each relaxed and with the full k-points, the best other state of short period lies 75 meV per Mn higher. An order that turns over less often, as with two layers up and two down, or unevenly, as with one spin in four, lies closer to parallel spins, at +49 meV per Mn with the full k-points, but isn't counted as the best other state. The list leaves out further states, from +90 up.", "Band gap (r²SCAN+D3): none, so it is a metal. The density of states at the Fermi level, averaged over about 0.1 eV, is 0.40 per eV per atom. Its spin polarisation is 7%, in favour of the majority spin."]}, "run_times": {"this_calculation": ["The learned potential PET-OMat, first guess at the structure, which DFT may not use (4 atoms): 8 s on 4 vCPUs (Intel Xeon).", "r²SCAN+D3 single point, 9 runs (spin-polarised): from 6 s (4 atoms, 196 k-points) to 43 s (8 atoms, 980 k-points) on 4 vCPUs (AMD EPYC), summing to 2.0 min.", "r²SCAN+D3 single point, 4 runs (spin-polarised): from 7 s to 20 s (both of those: 16 atoms, 216 k-points, light settings) on 16 vCPUs, summing to 47 s.", "r²SCAN+D3 relaxation (4 atoms, 700 k-points, spin-polarised, 6 steps): 18 s on 4 vCPUs (AMD EPYC).", "r²SCAN+D3 relaxation, 4 runs (spin-polarised): from 7 s (8 atoms, 280 k-points, 6 steps) to 10 s (4 atoms, 3,888 k-points, 5 steps) on 16 vCPUs (AMD EPYC), summing to 32 s.", "r²SCAN+D3 single point with band energies (4 atoms, 3,888 k-points, bands at 252 k-points, spin-polarised): 8 s on 16 vCPUs (AMD EPYC).", "s-dftd3, D3 dispersion energies at several volumes (4 atoms): 1 s on 4 vCPUs (Intel Xeon).", "Together these used 33 vCPU-minutes."]}}